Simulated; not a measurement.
{"formula": "MgSiO3", "space_group": "C2/c", "property": "point defect", "of": {"defect": "interstitial Mg"}, "method": {"name": "r²SCAN supercell at one k-point, searched from several starting structures in PBEsol, corrected for its size, and set against HSE06's band edges", "program": "VASP 6.6.1, with our DFT code for the band edges and the permittivity, and pydefect 0.10.1 for the correction", "known_error": "This sort of defect wasn't checked systematically, but donors' levels deeper than 0.1 eV were 0.4 eV from measured ones on average, and anion vacancies' 0.6 eV; formation energies were 0.5 eV off for Schottky and Frenkel pairs, nearly all in halides, and a like calculation of neutral oxygen vacancies was 0.8 eV off."}, "notes": ["Charges from +2 to 0 were calculated, in a supercell of 80 atoms whose images lie 9.6 Å apart. There, at one mean-value k-point, away from Γ, VASP relaxed seven defect structures with PBEsol, and then, with r²SCAN, the best at each charge that the defect held. A relaxation stops, often at its first step in the second functional, once it is predicted to gain under 4 meV more in the first or 8 meV in the second, and that gain is counted. One that runs out of steps may have up to 50 meV left. The size correction (after Kumagai and Oba) uses a static permittivity of 6.1 to 8.3 by axis.", "Only its likeliest places were calculated, so a lower one may have been missed. Only the nearest neighbours are listed, so longer bonds may be left out. HSE06 often makes so wide a gap too narrow, by a few tenths of an eV or, in the widest, by over 2 eV, so levels may lie further from one edge or both than is given, and one just inside the true gap may be missed. The edges' error also passes into the formation energies of charged states, and of those with a shallow or localised carrier.", "The remaining notes are on the crystal's structure and ground state.", "A real form can lie above another if it is made at high pressure or temperature. DFT can also misrank two forms, as r²SCAN puts rutile above anatase, and hcp Co above bcc.", "The gap in r²SCAN is typically 20 to 30% too narrow, by our tests."], "caution": "Some of these results are doubtful; see the notes after them.", "values": {"host_band_gap_eV": 6.64, "stable_charges": [2, 0], "further_charges_may_be_stable": true, "transition_levels": [{"charges": "+2/0", "above_valence_band_eV": 4.28, "below_conduction_band_eV": 2.36}], "formation_energy_with_fermi_level_at_valence_band_top_eV": {"+2": -3.42, "+1": 1.24, "0": 5.13}, "formation_energy_with_fermi_level_in_mid_gap_eV": 3.22, "growth_for_these_energies": {"favours_the_defect": "most", "chemical_potentials_from_elements_at_0_K_eV": {"Mg": -1.71}, "in_equilibrium_with": ["elemental Si", "solid SiO₂ from the Materials Project", "solid Mg₂SiO₄ from the Materials Project"]}, "opposite_growth": {"chemical_potentials_from_elements_at_0_K_eV": {"Mg": -5.14}, "in_equilibrium_with": ["O₂ gas at 1000 K and 1 bar", "solid SiO₂ from the Materials Project", "solid Mg₂SiO₄ from the Materials Project"], "adds_to_formation_energy_eV": 3.43}, "capture_of_a_carrier": {"charge_before": 0, "captures": "hole", "zero_phonon_line_eV": 3.89, "relaxation_energy_eV": 1.81, "mean_phonon_energy_meV": 84, "huang_rhys_factor": 21.7, "classical_barrier_to_nonradiative_capture_eV": 0.6, "emission_peak_if_radiative_eV": 2.08, "emission_width_at_300_K_eV": 0.95}}, "structure": {"cell": {"a": 9.39, "b": 8.818, "c": 4.993, "beta": 102.45}, "sites": [["Mg", "4e", 0, 0.0958, 0.25], ["Mg", "4e", 0, 0.7286, 0.25], ["Si", "8f", 0.2017, 0.4095, 0.2853], ["O", "8f", 0.1211, 0.2656, 0.1322], ["O", "8f", 0.1218, 0.0916, 0.6408], ["O", "8f", 0.1469, 0.4419, 0.5785]], "relaxed_in": "r²SCAN", "starting_structure": "a calculated one from the Materials Project"}, "ground_state": {"method": "r²SCAN", "program": "our DFT code", "energy_above_hull_meV_per_atom": 9, "magnetic_order": "none"}, "notes_on_the_results": {"notes": ["Aligned by the mean electrostatic potential, HSE06's valence-band top lies 0.88 eV below r²SCAN's, and its conduction-band bottom 0.20 eV above r²SCAN's, whose gap is 5.55 eV with the supercell's settings. Unless it is said below, a deep level stays put while those edges move, so its depth changes by that edge's shift.", "The level (+2/0) takes more than one electron at once (negative U), and there the charge +1 lies 0.38 eV higher.", "At a charge of +2, it has 4 O at 1.80 to 2.17 Å. At a charge of 0, it has 5 O at 1.87 to 2.27 Å, and one Si atom has moved 1.0 Å away from it.", "These energies put the crystal 2 meV per atom above its competing phases of other formulas, which is within the functional's error, so it is taken as level with them, which narrows the chemical potentials' range or fixes them. From its element at 0 K, whatever else that would form, it costs 1.71 eV less.", "At a charge of 0 the defect can capture a hole from the valence-band top, which frees 3.89 eV. The atoms then move, by 1.8 amu^½ Å in mass-weighted distance, and give 1.81 eV to phonons, so the emission peaks at 2.08 eV. Of that relaxation, 0.35 eV is the correction for the cell's size, mostly for the ions' polarisation beyond it. The motion and its forces are only those within the cell. By the forces that set off that motion, the phonons' mean energy is 84 meV, and so the Huang–Rhys factor is 22. That makes the band 0.92 eV wide at half its height in the cold, and 0.95 eV at 300 K. The two states' parabolas cross 0.60 eV up, which is the classical barrier to capture without light. Any error in HSE06's gap passes into these energies. This capture is at the level (+1/0), 3.89 eV above the valence-band top and 2.75 eV below the conduction-band bottom. That isn't among the levels above, since the state at a charge of +1 misses being stable by 0.38 eV where it comes nearest. In that state, with one unpaired electron and 37% of the atoms' spin on one Si, it has 5 O at 1.86 to 2.24 Å, and one Si atom has moved 0.9 Å away from it. Stiff modes rule the phonons' mean energy, so the Huang–Rhys factor is a lower bound. The hole is taken from its band's edge, though by this method it first traps itself in this crystal, by 0.91 eV, which would lower the zero-phonon line by as much. In our tests in GaN, this method's emission peaks were 0.15 to 0.9 eV too low.", "No run was made at a negative charge, since the search stops where PBEsol shows no level of the defect's own for more electrons, so such a state isn't ruled out.", "O₂ is taken as no richer than at 1000 K and 1 bar, and all else is at 0 K. With the Fermi level less than 1.71 eV above the valence-band top its energy is below zero, so it would form until it had pushed the Fermi level back.", "The remaining notes are on the crystal's structure and ground state.", "The crystal lies 9 meV per atom above another structure of this formula, a measured one (COD 1548551) in space group P2_1/c."]}, "run_times": {"this_property": ["Our DFT code, r²SCAN single point (20 atoms, 48 k-points): 9 s on 4 vCPUs (AMD EPYC).", "Our DFT code, HSE06 single point with band energies (20 atoms, 36 k-points, bands at 1 k-point): 38 s on 16 vCPUs (AMD EPYC).", "Our DFT code, r²SCAN single point with band energies (20 atoms, 90 k-points, bands at 4 k-points): 12 s on 4 vCPUs (AMD EPYC).", "Our DFT code, r²SCAN DFPT Γ-point phonons, permittivity and Born charges with their ground state (20 atoms, 48 k-points, further k-points of its own for the field's response): 43 s on 16 vCPUs (AMD EPYC).", "pydefect, finite-size charge corrections, 9 runs: 2 to 4 s each on 4 vCPUs (AMD EPYC), summing to 27 s.", "Its runs, timed or not, include those on the perfect crystal, and any on an element, but not those behind its hull of competing phases."]}}